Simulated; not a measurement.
{"formula": "Fe2RhIr9", "space_group": "P4/mmm", "property": "magnetic ground state among collinear orders", "method": {"name": "r²SCAN", "program": "dft", "known_error": "On metals of V to Ni other than oxides and halides in our tests, it told rightly whether a magnet has a net moment or is an antiferromagnet in 82 of 96, made strong magnets' net moments 14% too large on average, and gave moments to 13 of 22 that have no magnetic order. Its competing phases and elements may have used any of our builds. Put on one zero, their energies agreed within 0.13 meV per atom in nine of ten, but about one magnetic run in fifty ended in another state."}, "notes": ["The moments are spins alone, and a site's is that within a sphere whose radius is about 0.4 of its atom's shortest bond.", "The values with spin–orbit coupling rest on a further run, with no atom moved and the spins started along c. All the others leave it out.", "r²SCAN puts the magnetic metals Cr, Fe and Co too low in energy beside many of their compounds, so one that has been made can seem unstable, most of all where that element is among its competing phases.", "Plain r²SCAN's moments in the antiferromagnetic metals that we tested were about right where the measured ones are large, but 1 to 2 μB too high where those are about 2 μB or less. Plain r²SCAN also gives moments, small or large, to many metals that have no magnetic order."], "caution": "Some of these results are doubtful; see the notes after them.", "values": {"magnetic_order": "antiferromagnetic", "kind_of_order_is_decided_in_this_method": true, "net_moment_μB_per_formula_unit": 0.0, "site_moments_μB": {"Fe": [3.23, -3.23]}, "with_spin_orbit": {"sizes_of_spin_moments_μB": {"Fe": 3.21}}, "without_it_on_the_same_k_points": {"sizes_of_spin_moments_μB": {"Fe": 3.23}}, "list_of_orders": [{"order": "the ground state's order (spins opposed in all of the Fe–Fe pairs at 3.80 Å, half at 3.82 Å and none at 7.62 Å)", "energy_meV_per_magnetic_atom": -90}, {"order": "spins opposed in all of the Fe–Fe pairs at 3.80 Å, half at 3.82 Å and all at 7.62 Å", "energy_meV_per_magnetic_atom": -87}, {"order": "spins opposed in none of the Fe–Fe pairs at 3.80 Å, half at 3.82 Å and none at 7.62 Å", "energy_meV_per_magnetic_atom": -84}, {"order": "spins opposed in none of the Fe–Fe pairs at 3.80 Å, half at 3.82 Å and all at 7.62 Å", "energy_meV_per_magnetic_atom": -61}, {"order": "parallel spins", "energy_meV_per_magnetic_atom": 0}]}, "structure": {"cell": {"a": 3.813, "c": 11.465}, "sites": [["Fe", "2g", 0, 0, 0.3354], ["Rh", "1a", 0, 0, 0], ["Ir", "1c", 0.5, 0.5, 0], ["Ir", "2e", 0, 0.5, 0.5], ["Ir", "2h", 0.5, 0.5, 0.3341], ["Ir", "4i", 0, 0.5, 0.1674]], "relaxed_in": "r²SCAN", "starting_structure": "a calculated one from the Alexandria database"}, "ground_state": {"method": "r²SCAN", "program": "dft", "energy_above_hull_meV_per_atom": 30}, "notes_on_the_results": {"notes": ["By their coarse meshes of k-points, the list's energies can be several meV off.", "Spins are opposed in all of the Fe–Fe pairs at 3.77 Å and in half at 3.81 Å. The spins form (101) layers 1.2 to 2.4 Å apart, two up and two down.", "This is the lowest state found from 14 collinear starts. The list's distances and energies, per Fe, are from rougher runs with fewer k-points, on the structure relaxed from parallel spins. With the two compared states relaxed and with the full k-points, this state lies 81 meV per Fe below parallel spins. The list leaves out further states, from −47 up."]}}